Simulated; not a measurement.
{"formula": "BaIrO3", "space_group": "Pm-3m", "property": "sound speeds, the Debye temperature, and rough estimates of the thermal conductivity", "method": {"name": "Christoffel's equation for sound, starting from the crystal as relaxed in revPBE", "program": "dft", "run_in": "revPBE", "by_quantity": ["Debye temperature, longitudinal speed of sound, transverse speed of sound: revPBE, from the elastic constants"], "in_general": "The elastic constants, from strained cells in the ground state's own method, give the speeds and the Debye temperature. Cahill's model gives the conductivity of a glass, and Slack's formula a rough one for the crystal, with no scattering calculated and the anharmonicity guessed from Poisson's ratio. In our test on 51 measured crystals, with r²SCAN's elastic constants, Slack's was typically off by a factor of 2.6, either way. The ground state's own program gives the stresses. Our own scripts fit the elastic constants to them, and apply the published formulas."}, "structure": {"cell": {"a": 4.087}, "sites": [["Ba", "1a", 0, 0, 0], ["Ir", "1b", 0.5, 0.5, 0.5], ["O", "3c", 0, 0.5, 0.5]], "relaxed_in": "revPBE", "starting_structure": "a calculated one from the Materials Project"}, "values": {"longitudinal_sound_speed_of_a_polycrystal_in_km/s": 4.92, "shear_sound_speed_of_a_polycrystal_in_km/s": 2.43, "Debye_mean_of_the_sound_speeds_in_km/s": 2.71, "highest_sound_speed_in_any_direction_in_km/s": 5.13, "lowest_sound_speed_in_any_direction_in_km/s": 2.04, "acoustic_impedance_of_a_polycrystal_in_MRayl": 45.2, "Debye_temperature_from_the_elastic_constants_in_K": 338, "least_lattice_thermal_conductivity_at_300_K_by_Cahill's_model_in_W/(m_K)": 0.86, "lattice_thermal_conductivity_at_300_K_by_Slack's_formula_in_W/(m_K)": null}, "notes_on_the_results": {"notes": ["Sound, from the elastic constants by the DFT code's revPBE: in a polycrystal 4.92 km/s lengthwise and 2.43 in shear, from a bulk modulus of 150 GPa, a shear modulus of 54.2 GPa and a density of 9.19 g/cm³. Its acoustic impedance is 45.2 MRayl.", "The three waves' speeds in km/s are 4.68, 2.73 and 2.73 along a. Over all directions they range from 2.04 to 5.13.", "Debye temperature: 338 K, from a mean speed of 2.71 km/s, which is over the single crystal's directions and weights the slowest waves most.", "Cahill's model gives 0.86 W/(m K) at 300 K for the conductivity that its lattice would have as a glass, which is roughly the least that it could have.", "In revPBE it is a metal, whose electrons carry and scatter heat, so Slack's estimate is left out."]}, "run_times": {"this_calculation": ["revPBE relaxation in a fixed cell for the elastic constants, 2 runs (5 atoms, 17×17×17 k-mesh, 1 step): 5 to 7 s each on 16 vCPUs (AMD EPYC)."]}}